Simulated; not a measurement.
{"formula": "Sr3Rh4Ge4", "space_group": "Immm", "property": "plasma frequency and Fermi velocity", "method": {"name": "r²SCAN", "program": "The DFT code and BoltzTraP2 26.3.1", "known_error": "In our tests on 28 metals, its plasma frequencies missed the measured ones by 13% in the median and were mostly too high, most of all in the magnets Fe and FeSn, at 1.7 and 2.6 times the measured."}, "notes": ["BoltzTraP2 interpolated the bands from 1149 irreducible k-points. The sums over the Fermi surface are at 300 K, without spin–orbit coupling. The plasma frequency is Drude's, unscreened. All electrons are taken to have one mean free path λ, which isn't calculated. Correlations that make electrons heavier are left out."], "caution": "The crystal's structure or ground state is in some doubt; see the notes after the results.", "values": {"plasma_frequency_eV": 3.09, "rms_fermi_velocity_1e5_m_per_s": 4.37, "resistivity_times_mean_free_path_1e-16_ohm_m2": 25.5, "lowest_plasma_frequency_eV": 1.91, "highest_plasma_frequency_eV": 4.11, "resistivity_times_mean_free_path_along_best_axis_1e-16_ohm_m2": 15.1, "resistivity_times_mean_free_path_along_worst_axis_1e-16_ohm_m2": 45.2}, "structure": {"cell": {"a": 4.142, "b": 4.425, "c": 25.166}, "sites": [["Sr", "2a", 0, 0, 0], ["Sr", "4j", 0.5, 0, 0.1453], ["Rh", "4i", 0, 0, 0.2486], ["Rh", "4j", 0.5, 0, 0.399], ["Ge", "4i", 0, 0, 0.4499], ["Ge", "4j", 0.5, 0, 0.2998]], "relaxed_in": "r²SCAN", "starting_structure": "a calculated one from the Alexandria database"}, "ground_state": {"method": "r²SCAN", "program": "dft", "energy_above_hull_meV_per_atom": 50, "magnetic_order": "none"}, "notes_on_the_results": {"notes": ["The plasma frequency is 4.11 eV along a, 2.85 along c and 1.91 along b, with a root mean square of 3.09. On their own k-mesh, these sums have 0.40 states per eV and atom at the Fermi level.", "The resistivity times λ is 15.1 × 10⁻¹⁶ Ω m² along a, 33.8 along c and 45.2 along b, with a harmonic mean of 25.5.", "The remaining notes are on the crystal's structure and ground state.", "Another structure of this formula, one from Alexandria in space group I-43m, lies 38 meV per atom below the crystal."]}, "run_times": {"this_property": ["r²SCAN single point with band energies, 7 runs (11 atoms, 200 k-points): from 8 s (bands at 82 k-points) to 35 s (bands at 320 k-points) on 16 vCPUs, summing to 2.5 min.", "BoltzTraP2, band interpolation and Boltzmann transport, 4 runs (11 atoms, 8 bands): from 6 s (82 irreducible k-points) to 11 s (1,149 irreducible k-points) on 4 vCPUs (Intel Xeon), summing to 29 s.", "Together these used 43 vCPU-minutes."]}}